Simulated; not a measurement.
{"formula": "C20H22N4O6", "space_group": "P-1", "property": "electric field gradients and quadrupole couplings", "method": {"name": "r²SCAN+rVV10", "program": "dft", "known_error": "In our tests on 74 crystals, 83 quadrupole couplings of various elements lay typically 10% from the measured ones, and within 25% four times in five, though small ones can be far off."}, "notes": ["The gradients are for atoms at rest. Vzz is the tensor's principal value of largest size. A coupling is the size of eQVzz/h, for the isotope's tabulated quadrupole moment Q (Stone, IAEA, INDC(NDS)-0833, 2021). A site's number counts its element's sites in the structure's order.", "Our tests had no ²H, and no ¹⁴N in a molecule. Where water or a CH₃, NH₃ or NH₄ group turns, a measured coupling is an average, and can be far smaller.", "The remaining notes are on the crystal's structure and ground state.", "In a crystal of molecules, the gap in r²SCAN+rVV10 was typically 35 to 45% narrower than by G₀W₀ in our tests."], "caution": "Some of these results are doubtful; see the notes after them.", "values": {"sites": {"C1": {"Vzz_1e21_V_per_m2": 1.8, "asymmetry": 0.31}, "C2": {"Vzz_1e21_V_per_m2": 2.74, "asymmetry": 0.69}, "C3": {"Vzz_1e21_V_per_m2": 2.73, "asymmetry": 0.87}, "C4": {"Vzz_1e21_V_per_m2": 0.93, "asymmetry": 0.65}, "C5": {"Vzz_1e21_V_per_m2": 3.57, "asymmetry": 0.24}, "C6": {"Vzz_1e21_V_per_m2": 2.77, "asymmetry": 0.67}, "C7": {"Vzz_1e21_V_per_m2": -3.71, "asymmetry": 0.4}, "C8": {"Vzz_1e21_V_per_m2": 3.58, "asymmetry": 0.24}, "C9": {"Vzz_1e21_V_per_m2": 1.05, "asymmetry": 0.45}, "C10": {"Vzz_1e21_V_per_m2": 1.95, "asymmetry": 0.33}, "H1": {"Vzz_1e21_V_per_m2": 2.91, "asymmetry": 0.08, "isotope": "2H", "quadrupole_coupling_size_MHz": 0.201, "highest_NQR_line_MHz": 0.155}, "H2": {"Vzz_1e21_V_per_m2": 2.78, "asymmetry": 0.03, "isotope": "2H", "quadrupole_coupling_size_MHz": 0.192, "highest_NQR_line_MHz": 0.146}, "H3": {"Vzz_1e21_V_per_m2": 2.79, "asymmetry": 0.05, "isotope": "2H", "quadrupole_coupling_size_MHz": 0.193, "highest_NQR_line_MHz": 0.147}, "H4": {"Vzz_1e21_V_per_m2": 2.66, "asymmetry": 0.03, "isotope": "2H", "quadrupole_coupling_size_MHz": 0.184, "highest_NQR_line_MHz": 0.139}, "H5": {"Vzz_1e21_V_per_m2": 2.8, "asymmetry": 0.04, "isotope": "2H", "quadrupole_coupling_size_MHz": 0.194, "highest_NQR_line_MHz": 0.147}, "H6": {"Vzz_1e21_V_per_m2": 2.75, "asymmetry": 0.03, "isotope": "2H", "quadrupole_coupling_size_MHz": 0.19, "highest_NQR_line_MHz": 0.144}, "H7": {"Vzz_1e21_V_per_m2": 2.29, "asymmetry": 0.15, "isotope": "2H", "quadrupole_coupling_size_MHz": 0.158, "highest_NQR_line_MHz": 0.125}, "H8": {"Vzz_1e21_V_per_m2": 2.93, "asymmetry": 0.06, "isotope": "2H", "quadrupole_coupling_size_MHz": 0.203, "highest_NQR_line_MHz": 0.155}, "H9": {"Vzz_1e21_V_per_m2": 2.87, "asymmetry": 0.03, "isotope": "2H", "quadrupole_coupling_size_MHz": 0.198, "highest_NQR_line_MHz": 0.15}, "H10": {"Vzz_1e21_V_per_m2": 2.82, "asymmetry": 0.05, "isotope": "2H", "quadrupole_coupling_size_MHz": 0.195, "highest_NQR_line_MHz": 0.149}, "H11": {"Vzz_1e21_V_per_m2": 2.81, "asymmetry": 0.03, "isotope": "2H", "quadrupole_coupling_size_MHz": 0.194, "highest_NQR_line_MHz": 0.147}, "O1": {"Vzz_1e21_V_per_m2": -21.5, "asymmetry": 0.79, "isotope": "17O", "quadrupole_coupling_size_MHz": 13.3, "highest_NQR_line_MHz": 3.64}, "O2": {"Vzz_1e21_V_per_m2": -21.9, "asymmetry": 0.74, "isotope": "17O", "quadrupole_coupling_size_MHz": 13.5, "highest_NQR_line_MHz": 3.74}, "O3": {"Vzz_1e21_V_per_m2": 13.9, "asymmetry": 0.4, "isotope": "17O", "quadrupole_coupling_size_MHz": 8.62, "highest_NQR_line_MHz": 2.51}, "N1": {"Vzz_1e21_V_per_m2": -2.42, "asymmetry": 0.29, "Vzz_axis": "at 61° to its shortest bond (to O)", "isotope": "14N", "quadrupole_coupling_size_MHz": 1.2, "highest_NQR_line_MHz": 0.986}, "N2": {"Vzz_1e21_V_per_m2": -8.54, "asymmetry": 0.32, "Vzz_axis": "at 60° to its shortest bond (to C)", "isotope": "14N", "quadrupole_coupling_size_MHz": 4.22, "highest_NQR_line_MHz": 3.5}}}, "structure": {"cell": {"a": 4.647, "b": 8.587, "c": 12.506, "alpha": 74.78, "beta": 82.86, "gamma": 76.05}, "sites": [["C", "2i", 0.0429, 0.0377, 0.2922], ["C", "2i", 0.0367, 0.6335, 0.0307], ["C", "2i", 0.0557, 0.7898, 0.4361], ["C", "2i", 0.0747, 0.7813, 0.0637], ["C", "2i", 0.0848, 0.0481, 0.6117], ["C", "2i", 0.1853, 0.4733, 0.0818], ["C", "2i", 0.3077, 0.9608, 0.2424], ["C", "2i", 0.3202, 0.712, 0.3885], ["C", "2i", 0.3869, 0.4421, 0.1725], ["C", "2i", 0.4448, 0.7972, 0.292], ["H", "2i", 0.0604, 0.8352, 0.7448], ["H", "2i", 0.092, 0.7557, 0.153], ["H", "2i", 0.1113, 0.115, 0.9604], ["H", "2i", 0.2618, 0.4688, 0.2481], ["H", "2i", 0.2896, -0.0098, 0.5731], ["H", "2i", 0.2799, 0.8181, 0.0242], ["H", "2i", 0.3143, 0.1507, 0.1161], ["H", "2i", 0.3508, 0.2611, 0.7468], ["H", "2i", 0.4246, 0.5857, 0.4259], ["H", "2i", 0.5036, 0.313, 0.1929], ["H", "2i", 0.4515, 0.4791, 0.8507], ["O", "2i", 0.0763, 0.5703, 0.5893], ["O", "2i", 0.3283, 0.2389, 0.4307], ["O", "2i", 0.4355, 0.0365, 0.1479], ["N", "2i", 0.0733, 0.2981, 0.4626], ["N", "2i", 0.1445, 0.3436, 0.0499]], "relaxed_in": "r²SCAN+rVV10", "starting_structure": "a measured one from the Crystallography Open Database"}, "ground_state": {"method": "r²SCAN+rVV10", "program": "dft", "energy_above_hull_meV_per_atom": 300, "magnetic_order": "none"}, "notes_on_the_results": {"notes": ["By Löwdin's projections, N1's p orbital along the axis of Vzz holds 1.13 electrons, and the two across it 1.06 each on average; N2's p orbital along the axis of Vzz holds 1.56 electrons, and the two across it 1.17 each on average. These counts move charge from anions to cations, so they compare only between sites with like neighbours, and to about 0.03 electron. In our tests such counts followed large changes of a gradient, but not always those of about 10%.", "Where the asymmetry is near 1, Vzz's sign and axis say little.", "The remaining notes are on the crystal's structure and ground state.", "Its volume ends 9% smaller than in the measured structure from which it began. The calculation leaves out thermal and zero-point expansion."]}, "run_times": {"this_property": ["r²SCAN+rVV10 single point with electric field gradients (52 atoms, 112 k-points): 21 s on 16 vCPUs (AMD EPYC).", "r²SCAN+rVV10 single point (52 atoms, 112 k-points): 35 s on 16 vCPUs (AMD EPYC).", "Together these used 15 vCPU-minutes."]}}